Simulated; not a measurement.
{"formula": "SrTe2F11", "space_group": "Ibam", "property": "lattice thermal conductivity", "of": {"temperature_K": 300}, "method": {"name": "harmonic phonons by finite displacements in r²SCAN", "program": "Our DFT code for the forces and phonopy 4.13 for the interpolation, with our own scripts for the force constants and sums", "known_error": "In our tests of r²SCAN, 11 of 136 crystals with a measured structure had an imaginary mode, and in 7 crystals whose lowest mode was at 20i to 73i cm⁻¹, VASP's lay within 9 cm⁻¹ of it."}, "notes": ["Wavevectors q are in the reciprocal axes of the conventional cell.", "The values leave out spin–orbit coupling.", "The remaining notes are on the crystal's structure and ground state.", "r²SCAN can choose the wrong magnetic order, or give one to a crystal that really has none."], "caution": "The crystal's structure or ground state is in some doubt; see the notes after the results.", "values": {"conductivity_W_per_m_K": null}, "structure": {"cell": {"a": 8.895, "b": 10.086, "c": 10.804}, "sites": [["Sr", "4a", 0, 0, 0.25], ["Te", "8j", 0.1592, 0.3229, 0], ["F", "4d", 0.5, 0, 0], ["F", "8j", 0.1704, 0.7137, 0], ["F", "16k", 0.0944, 0.1955, 0.1319], ["F", "16k", 0.2239, 0.0789, 0.3749]], "relaxed_in": "r²SCAN", "starting_structure": "a calculated one from the Alexandria database"}, "ground_state": {"method": "r²SCAN", "program": "our DFT code", "energy_above_hull_meV_per_atom": 92, "magnetic_order": "antiferromagnetic"}, "notes_on_the_results": {"notes": ["No conductivity was calculated, since the Boltzmann equation needs every phonon to be real.", "There are imaginary modes at 5 of the 5 wavevectors that were calculated. The lowest calculated mode is 289i cm⁻¹ at q = (1/2, 1/2, 0). It has 98% of its kinetic energy on F. F moves furthest. So the crystal, as calculated, would distort at 0 K.", "The remaining notes are on the crystal's structure and ground state.", "Where a spin is spread over several atoms, as here, the gap in r²SCAN was typically about half of HSE06's in our tests.", "By the formula's charges, its Te has a partly filled s shell, so in the real crystal those ions may split into two valences, and have no moments. In our tests the lowest forms of BaBiO₃, SrBiO₃ and BiO₂ had two Bi sites and no moments."]}, "run_times": {"this_property": ["Our DFT code, r²SCAN single point, 107 runs (spin-polarised): from 75 s (56 atoms, 64 k-points) to 4.4 min (112 atoms, 32 k-points) on 16 vCPUs (AMD EPYC), summing to 4.7 h.", "Our DFT code, PBEsol single point, 2 runs (56 atoms, spin-polarised): 21 s (3×3×3 k-mesh) and 26 s (54 k-points) on 16 vCPUs (AMD EPYC).", "Our DFT code, PBEsol relaxation (56 atoms, 24 k-points, spin-polarised, 7 steps): 53 s on 16 vCPUs (AMD EPYC).", "Our DFT code, PBEsol single point with band energies, 2 runs (56 atoms, 54 k-points, spin-polarised): 47 s (bands at 16 k-points) and 84 s (bands at 55 k-points) on 16 vCPUs (AMD EPYC).", "Our DFT code, PBEsol DFPT permittivity and Born charges with their ground state (56 atoms, 54 k-points, 96-point k-mesh for the field's response in a reduced basis, spin-polarised): 26 min on 32 vCPUs (AMD EPYC).", "phonopy, phonon spectrum and thermal properties from given force constants (28 atoms): 7 s on 4 vCPUs (AMD EPYC).", "phonopy, phonon density of states from given force constants (28 atoms): 3 s on 4 vCPUs (AMD EPYC).", "Together these used 90 vCPU-hours."]}}